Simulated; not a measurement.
{"formula": "Mg8Pd2Zn", "space_group": "C2/m", "property": "electric field gradients and quadrupole couplings", "method": {"name": "r²SCAN", "program": "our DFT code", "known_error": "In our tests on 74 crystals, 83 quadrupole couplings of various elements lay typically 10% from the measured ones, and within 25% four times in five, though small ones can be far off."}, "notes": ["The gradients are for atoms at rest. Vzz is the tensor's principal value of largest size. A coupling is the size of eQVzz/h, for the isotope's tabulated quadrupole moment Q (Stone, IAEA, INDC(NDS)-0833, 2021). A site's number counts its element's sites in the structure's order.", "The gradient at Pd is what is left of large parts that cancel. In our repeats of gradients over 0.3 × 10²¹ V/m² that passed our other checks, our DFT code's and VASP's sizes differed by over a quarter at 3 of 36 sites of Pd and 12 of 55 of Pt."], "caution": "Some of these results are doubtful; see the notes after them.", "values": {"sites": {"Mg1": {"Vzz_1e21_V_per_m2": 1.9, "asymmetry": 0.29, "isotope": "25Mg", "quadrupole_coupling_size_MHz": 9.12, "highest_NQR_line_MHz": 2.69}, "Mg2": {"Vzz_1e21_V_per_m2": -0.46, "asymmetry": 0.43, "isotope": "25Mg", "quadrupole_coupling_size_MHz": 2.2, "highest_NQR_line_MHz": 0.638}, "Mg3": {"Vzz_1e21_V_per_m2": 0.51, "asymmetry": 0.92, "isotope": "25Mg", "quadrupole_coupling_size_MHz": 2.46, "highest_NQR_line_MHz": 0.658}, "Mg4": {"Vzz_1e21_V_per_m2": -0.92, "asymmetry": 0.57, "isotope": "25Mg", "quadrupole_coupling_size_MHz": 4.43, "highest_NQR_line_MHz": 1.26}, "Pd": {"Vzz_1e21_V_per_m2": 2.15, "asymmetry": 0.55, "isotope": "105Pd", "quadrupole_coupling_size_MHz": 34.2, "highest_NQR_line_MHz": 9.76}, "Zn": {"Vzz_1e21_V_per_m2": -2.71, "asymmetry": 0.61, "Vzz_axis": "at 41° to its shortest bond (to Mg)", "isotope": "67Zn", "quadrupole_coupling_size_MHz": 8.01, "highest_NQR_line_MHz": 2.26}}}, "structure": {"cell": {"a": 15.147, "b": 4.535, "c": 6.609, "beta": 112.72}, "sites": [["Mg", "4i", 0.11, 0, 0.4474], ["Mg", "4i", 0.1702, 0, 0.9313], ["Mg", "4i", 0.3173, 0, 0.7419], ["Mg", "4i", 0.4749, 0, 0.2457], ["Pd", "4i", 0.3144, 0, 0.3291], ["Zn", "2a", 0, 0, 0]], "relaxed_in": "r²SCAN", "starting_structure": "a calculated one from the Alexandria database"}, "ground_state": {"method": "r²SCAN", "program": "our DFT code", "energy_above_hull_meV_per_atom": 30, "magnetic_order": "none"}, "notes_on_the_results": {"notes": ["At Zn, a coarser mesh of k-points changes the gradient by 5%.", "At Mg1, Mg2, Mg3, Mg4 and Pd, a coarser mesh of k-points may change the gradient by up to a quarter, or by 0.04 × 10²¹ V/m² where it is small.", "Where the asymmetry is near 1, Vzz's sign and axis say little."]}, "run_times": {"this_property": ["Our DFT code, r²SCAN single point with electric field gradients, 2 runs (11 atoms): 10 s (432 k-points) and 19 s (960 k-points) on 16 vCPUs (AMD EPYC)."]}}